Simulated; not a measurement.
{"formula": "Ba3Er2P4S16", "space_group": "Pbcn", "property": "the gap and the moments in HISS, a hybrid with two range separations", "method": {"name": "a middle-range hybrid, starting from the crystal as relaxed in r²SCAN", "program": "dft", "run_in": "HISS", "in_general": "HISS has exact exchange only at middle range (Lucero et al., 2012). Spin–orbit coupling and zero-point motion are left out. Allowing for those, in our tests it usually beat HSE06 in main-group semiconductors above 1.5 eV (tetrahedral ones mostly within 0.3), copper and silver halides, and wide-gap ionic crystals, though there it stays too narrow. Narrower gaps were too wide, and transition-metal oxides' by up to 3 eV. The DFT code gives the levels and the moments, and our own scripts find the band edges among them.", "caveats": ["The 4f electrons of Er are held in the core, so these bands lack their levels, some of which may really lie inside a gap.", "The authors of HISS fitted its three parameters partly to the band gaps of a small set of solids, and this crystal may have been among them.", "Our PAW files hold the 4f electrons of Er in the core, as those of a trivalent ion, so its 4f moments and levels are left out unless a method treats that shell by name."]}, "notes": ["The DFT code calculated the crystal as relaxed in r²SCAN, with no atom moved, in HISS, which has exact exchange only at middle range, on PBE: at most 36%, where two electrons are 0.8 Å apart, and none where they meet or are far apart.", "The 4f electrons of Er are held in the core, so these bands lack their levels, some of which may really lie inside a gap."], "structure": {"cell": {"a": 19.251, "b": 10.324, "c": 12.657}, "sites": [["Ba", "4c", 0, 0.117, 0.25], ["Ba", "8d", 0.2269, 0.2103, 0.6086], ["Er", "8d", 0.0731, 0.3721, 0.8874], ["P", "8d", 0.102, 0.495, 0.14], ["P", "8d", 0.131, 0.0643, 0.9514], ["S", "8d", 0.0159, 0.3881, 0.0984], ["S", "8d", 0.0321, 0.1217, 0.9152], ["S", "8d", 0.068, 0.3209, 0.6706], ["S", "8d", 0.1472, 0.0709, 0.1125], ["S", "8d", 0.1499, 0.1138, 0.3938], ["S", "8d", 0.1512, 0.4339, 0.2701], ["S", "8d", 0.1666, 0.4955, 0.5138], ["S", "8d", 0.191, 0.2106, 0.8854]], "relaxed_in": "r²SCAN", "starting_structure": "a measured one from the Crystallography Open Database"}, "values": {"band_gap_by_HISS_in_eV": 3.87, "excess_of_the_least_direct_gap_over_the_band_gap_by_HISS_in_eV": 0.02}, "notes_on_the_results": {"notes": ["Band gap (HISS): 3.87 eV, indirect, from Γ to a point near k = (0.04, 0.21, 0.22). At their nearest, the two edges' k-points lie 0.17 Å⁻¹ apart. The least direct gap is 3.89 eV, at a point near k = (0, 0, 0.17). r²SCAN's own gap is 2.75 eV, and its least direct gap is 2.77 eV. Here k is in the reciprocal axes of the conventional cell."]}, "run_times": {"this_calculation": ["HISS single point with band energies (100 atoms, 2 k-points, bands at 2 k-points): 3.7 h on 32 vCPUs (Intel Xeon)."]}}